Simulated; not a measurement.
{"formula": "K2Hf(OH)6", "space_group": "R-3", "property": "band gap", "method": {"name": "HSE06, without phonons or spin–orbit coupling, but for the values that name the coupling", "program": "dft"}, "notes": ["HSE06's band edges were sought on its k-mesh, at points where the ground state's bands lie at or near their edges, and where its own levels pointed to a narrower gap. So a place that symmetry doesn't fix is usually taken from those bands, and is only rough.", "The change that spin–orbit coupling makes to the gap is from HSE06 made self-consistent with it.", "Coordinates of k are in the reciprocal axes of the conventional cell."], "caution": "The crystal's structure or ground state is in some doubt; see the notes after the results.", "structure": {"cell": {"a": 6.822, "c": 11.673}, "sites": [["K", "6c", 0, 0, 0.3038], ["Hf", "3a", 0, 0, 0], ["O", "18f", 0.1167, 0.2857, 0.1026], ["H", "18f", 0.0444, 0.3519, 0.1496]], "relaxed_in": "r²SCAN+rVV10", "starting_structure": "a calculated one from the Open Quantum Materials Database"}, "values": {"band_gap_eV": 6.92, "gap_type": "indirect", "valence_top_at": "near k = (0.6, −0.1, 0.25)", "conduction_bottom_at": "Γ", "least_direct_gap_eV": 7.06, "least_direct_gap_at": "Γ", "band_gap_with_spin_orbit_eV": 6.92, "least_direct_gap_with_spin_orbit_eV": 7.05}, "ground_state": {"method": "r²SCAN+rVV10", "program": "dft", "energy_above_hull_meV_per_atom": 6, "band_gap_eV": 5.7, "band_gap_with_spin_orbit_eV": 5.7, "magnetic_order": "none"}, "notes_on_the_results": {"notes": ["The remaining notes are on the crystal's structure and ground state.", "The crystal's relaxation moved far from the starting structure.", "The crystal's strongest bonds, judged by their lengths, formed layers before its relaxation, and now form a three-dimensional network."], "on_the_method": {"known_error": "In our tests on 19 crystals other than halides to which it gave over 6 eV, HSE06 missed the measured gap, mostly an edge of absorption, by 0.65 eV on average, and was usually too narrow."}}, "run_times": {"this_property": ["HSE06 single point with band energies, 2 runs (15 atoms): 11 s (3×3×3 k-mesh, bands at 1 k-point) and 20 s (50 k-points, bands at 3 k-points) on 16 vCPUs (Intel Xeon).", "HSE06+SOC single point with band energies (15 atoms, 3×3×3 k-mesh, bands at 1 k-point): 1.8 min on 16 vCPUs (Intel Xeon).", "Together these used 37 vCPU-minutes."]}}